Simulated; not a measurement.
{"step": "NH* + O* → OH* + N*", "face": "Al₃Ta(110)", "about": "Part of a network of reactions for the thermal atomic layer deposition of Al3Ta on itself. The slab was cut from the crystal at rev-vdW-DF2's lattice (a = 3.846, c = 8.550 Å), and is 8.1 Å thick, with its lowest 57% of atoms held and Al outermost. In rev-vdW-DF2 it had the lowest surface energy of 23 endings of 9 low-index faces that aren't polar, each in its smallest cell, at chemical potentials midway between those of the film's equilibria with its two neighbouring solids. In rev-vdW-DF2's tests of this slab with Cl, CO and an adatom, a finer k-mesh than the energies' moved an energy of adsorption by up to 0.01 eV (0.7%), a wider cell (where the site was the same) by 0.01 eV (0.6%), and more held layers by 0.04 eV (2.3%), where the percentages are of those energies' mean size.", "method": "Plane-wave PAW DFT in our DFT code. rev-vdW-DF2 made the structures and vibrations, from starts that learned potentials proposed, and r²SCAN+rVV10, optB88-vdW and RPBE are single points on those structures. optB88-vdW is close kin to rev-vdW-DF2, so their agreement shows little, and RPBE has no dispersion, so it binds large fragments too weakly. A star marks what is adsorbed. Each fragment is alone in its cell on a clean face, where a film that grows is crowded and rough. Energies are electronic, with no zero-point energy unless they say so. The slab is Al66Ta18, with its lowest 48 atoms held, in a cell of 1.40 nm² by 22.5 Å, with a dipole correction. Its k-mesh is 2×2 shifted for structures and 3×3 for energies, which are extrapolated from a Gaussian smearing of 0.2 eV. Each energy had a search for lower electronic states. rev-vdW-DF2's also tested for a magnet, and the other methods have spin only where it found one. Wavenumbers are with the slab held still, so by the reduced mass the stretch of a bond to one of its atoms is too low, by up to about half where that atom is much the lighter. Reactants and products are each at their lowest found, and apart, from runs that aren't among those timed here. Atoms count as bonded within 1.22 times the sum of their covalent radii plus 0.1 Å, and hollows of different stacking aren't told apart.", "search": "The learned potential PET-MAD began 18 scans and 40 guesses with the bonds half made, and refined the lowest, which it also tried at 24 other places. Another learned potential climbed from 32 copies of the lowest tops. DFT tried 1 of the lowest paths, and a lower one may exist. Moves between sites and conformers are taken to be faster than the step. One calculator jumped between all these structures, which is the likely cause of any warning on its trajectory's energy.", "known_errors": ["Against 15 barriers of small molecules on Ru, Rh, Ir and NiAl, derived from measurements (three are those of functionals that match molecular beams, one of them RPBE), the mean absolute error was 0.41 eV (46% of the mean size) in rev-vdW-DF2, 0.50 (55%) in r²SCAN+rVV10, 0.35 (39%) in optB88-vdW and 0.16 (18%) in RPBE. On average rev-vdW-DF2 put the 7 from the gas 0.56 eV (77%) too low, the 5 splittings on the surface 0.29 eV (31%) too low and the 3 recombinations 0.28 eV (22%) too high. In rev-vdW-DF2, 29 differences between them of over 0.2 eV (0.87 on average) were 58% off, and 86% had the right sign. So rev-vdW-DF2 missed our pass mark (0.2 eV and 25%, with differences under 50% off and 85% right in sign). RPBE met it. Trends between faces are barely tested. No measured case had a halogen, a precursor or a large ligand, or was on Mo or a silicide.", "A random 162 steps were searched again on PET-MAD alone, about three times as hard and from another seed. In rev-vdW-DF2 its top was over 0.1 eV lower (about 14% of a typical barrier) in 24, and that much higher in 11. Only 10 of the lower ones were converged saddles that lead to the products, and those were at most 0.5 eV lower.", "As a test of the program alone, VASP made r²SCAN+rVV10 single points on the same structures for 1099 steps of smaller fragments without spin. Its barriers differed from our DFT code's by a mean 0.004 eV (0.6% of their mean size), and by at most 0.03."], "outcome": "The top is a saddle that was converged on DFT's forces, with a negative curvature along its mode. DFT relaxations from its two sides gave the structures before and after it. Those could stop at 0.05 eV/Å, so either may be a shelf and no true minimum.", "top_above_the_reactants_eV": {"rev-vdW-DF2": 1.13, "r²SCAN+rVV10": 1.23, "optB88-vdW": 1.2, "RPBE": 1.12, "range": "0.11 eV, 9% of their mean size (0.10 eV without RPBE)"}, "reaction_energy_eV": {"rev-vdW-DF2": 1.0, "r²SCAN+rVV10": 1.1, "optB88-vdW": 1.04, "RPBE": 0.83, "range": "0.27 eV, 27% of their mean size (0.10 eV without RPBE)", "signs": "agree"}, "rates": {"about": "By transition-state theory, at kT/h over the highest in free energy of the top and the two sides, with no tunnelling, diffusion or count of equivalent paths. Where two fragments meet, a constant is per site, and is to be multiplied by both coverages. The adsorbate's atoms vibrate harmonically on a rigid slab, with imaginary modes and those under 50 cm⁻¹ raised to that, which understates the entropy of what is loosely bound.", "°C": [200, 300, 400], "forward": {"rev-vdW-DF2_zero_point_change_to_the_top_eV": -0.12, "rev-vdW-DF2_prefactor_over_the_top_at_300_°C_per_s": "5.9e+12", "log10_rate_constant_per_s": {"rev-vdW-DF2": [2.0, 3.9, 5.3], "r²SCAN+rVV10": [1.0, 3.1, 4.5], "optB88-vdW": [1.3, 3.3, 4.7], "RPBE": [2.2, 4.0, 5.4], "range": [1.2, 0.9, 0.9], "range_without_RPBE": [1.0, 0.8, 0.8]}}, "backward": {"rev-vdW-DF2_zero_point_change_to_the_top_eV": -0.11, "rev-vdW-DF2_prefactor_over_the_top_at_300_°C_per_s": "3.1e+12", "log10_rate_constant_per_s": {"rev-vdW-DF2": [12.2, 12.3, 12.3], "r²SCAN+rVV10": [12.3, 12.4, 12.4], "optB88-vdW": [11.9, 12.0, 12.1], "RPBE": [10.6, 11.0, 11.2], "range": [1.7, 1.4, 1.2], "range_without_RPBE": [0.4, 0.4, 0.3]}}}, "in_rev-vdW-DF2": {"apart": {"NH*": "N to 2 Al and 1 Ta", "O*": "O to 2 Al and 1 Ta", "N*": "N to 2 Al and 1 Ta", "OH*": "O to 2 Al"}, "along_the_path": {"before": {"eV_against_the_top_on_the_structures_mesh": -1.23, "parting_N1–H2_Å": 1.02, "forming_H2–O3_Å": 2.36, "bonded": "N to 2 Al and 1 Ta; O to 2 Al and 1 Ta"}, "top": {"eV_against_the_top_on_the_structures_mesh": 0.0, "parting_N1–H2_Å": 1.53, "forming_H2–O3_Å": 1.12, "bonded": "N to 2 Al and 1 Ta; O to 2 Al"}, "after": {"eV_against_the_top_on_the_structures_mesh": -0.21, "parting_N1–H2_Å": 2.47, "forming_H2–O3_Å": 0.99, "bonded": "N to 2 Al and 1 Ta; O to 2 Al"}}, "at_the_top": {"bonds_to_the_slab_Å": {"N1–Al(s)": [1.86, 1.86], "N1–Ta(s)": [2.19], "O3–Al(s)": [1.88, 1.88]}, "own_bonds_Å": {"H2–O3": 1.12}, "bader_charge_e": -3.03, "bader_charges_e": {"N1": -2.03, "H2": 0.57, "O3": -1.57}, "work_function_eV": {"clean": 4.01, "with_it": 4.08}, "d_band_centre_of_the_bonded_atoms_when_clean_eV": 0.47, "largest_move_of_a_slab_atom_Å": 0.16, "wavenumbers_cm-1": "662i 330 401 417 448 587 761 1229 1396", "structure_Å": "N1 0.00 0.00 0.66; H2 0.00 1.46 1.12; O3 0.00 2.58 0.99; Ta(s) 0.00 1.07 -1.25; Al(s) 1.47 -0.98 0.11; Al(s) -1.47 -0.99 0.11; Al(s) -1.46 3.29 0.05; Al(s) 1.46 3.29 0.05"}}, "run_times": ["a search for a fragment's poses with the learned potential PET-MAD (86 atoms): 121 s on 16 vCPUs (AMD EPYC).", "a search for a step's saddles with the learned potential PET-MAD (87 atoms): 716 s on 16 vCPUs (Intel Xeon).", "rev-vdW-DF2 search for a saddle and its ends in our DFT code, with the learned potential PET-MAD choosing the steps (87 atoms): 433 s on 16 vCPUs (Intel Xeon).", "rev-vdW-DF2 relaxation of a slab in our DFT code (84 atoms): 35 s on 16 vCPUs (AMD EPYC).", "rev-vdW-DF2 single point on a slab in our DFT code, with a search for lower electronic states, 3 runs (84 to 87 atoms): 15 to 317 s each on 16 vCPUs (AMD EPYC, Intel Xeon).", "r²SCAN+rVV10 single point on a slab in our DFT code, with a search for lower electronic states, 2 runs (84 to 87 atoms): 89 to 317 s each on 16 vCPUs (AMD EPYC, Intel Xeon).", "optB88-vdW single point on a slab in our DFT code, with a search for lower electronic states, 2 runs (84 to 87 atoms): 43 s each on 16 vCPUs (AMD EPYC).", "RPBE single point on a slab in our DFT code, with a search for lower electronic states, 2 runs (84 to 87 atoms): 25 to 181 s each on 16 vCPUs (AMD EPYC, Intel Xeon).", "searches for saddles and their ends with a learned potential, and not DFT (87 atoms): 8 s on one shared H100.", "rev-vdW-DF2 force constants of an adsorbate by finite differences in our DFT code (87 atoms): 291 s on 16 vCPUs (AMD EPYC)."]}